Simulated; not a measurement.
{"material": "Pnma CoB(210) on P-6m2 ZrTe(10-10)", "family": "joints between two conductors", "design": {"substrate": "ZrTe", "film": "CoB", "fit": 1}, "method": "One abrupt interface between two stoichiometric slabs in vacuum, at 0 K, with the film strained to the substrate. Indices are on the axes of each space group's standard setting. Each crystal was relaxed beforehand in r²SCAN+rVV10 in VASP. The learned potential PET-MAD ranked its faces and endings, and with D3 chose the arrangement, and but for magnetic metals and some other magnets set the film's thinning and inner displacements and each slab's far face, which DFT holds as they are. r²SCAN+rVV10 in our DFT code (PAW, 480 eV, dipole correction) relaxed up to 6 Å on each side of the interface, and the same atoms of each slab alone, for up to three pairs of endings. The values are those of the pair with the highest work of separation less the cost of its two cuts, which is the potential's less what the bare slabs gain in DFT.", "check_against_measurements": {"summary": "The works were compared with published values for 30 pairs. The 6 pairs of solid elements, whose values rest on estimated surface energies, were 0.27 J/m² off (root mean square), but the 24 of a metal on a carbide, nitride or boride, mostly measured as liquid drops and then raised by 28% (the median by which the solid metals' calculated surface energies exceed their liquids' measured surface tensions), were 1.3 J/m² too high on average, and their differences hardly beat predicting none (1.15 against 1.26 J/m²). The work functions of 41 faces, nearly all of elements, were 0.31 eV off, and 0.11 eV too low on average. Works between other compounds, and the distance, are unchecked. About a fifth of the library was added after this comparison: most of its magnets, ordered alloys and semimetals, every crystal of over 24 atoms, and those with Pr, Nd or a noble gas.", "properties": {"work of separation": {"bar": "missed, with an error in a change of 1.18 J/m², against a bar of 0.45 and 1.44 for predicting no change", "least_change_taken_as_resolved": "1.45 J/m²"}, "contact potential": {"bar": "missed, with an error in a change of 0.41 eV, against a bar of 0.30 and 0.82 for predicting no change", "least_change_taken_as_resolved": "0.45 eV"}}}, "warnings": ["Nothing tests how far the two crystals would react in time, or whether this interface could be grown. Other faces, endings or oxygen contents can give very different values."], "substrate": {"formula": "ZrTe", "space_group": "P-6m2", "lattice_lengths_A": [3.785, 3.785, 3.873], "face": "(10-10)", "cells_in_the_ending": 1, "outer_planes_before_relaxing": "Te, Zr at 1.1 Å", "on_the_relaxed_bare_face": "each element's outermost atom lies at a depth of 0.0 Å for Te and 1.2 Å for Zr", "bare_work_function_eV": 4.64}, "film": {"formula": "CoB", "space_group": "Pnma", "lattice_lengths_A": [5.106, 3.041, 3.88], "face": "(210)", "cells_in_the_ending": 1, "outer_planes_before_relaxing": "Co₂B₂, Co₂B₂ at 0.6 Å, Co₂B₂ at 2.0 Å, Co₂B₂ at 2.6 Å", "on_the_relaxed_bare_face": "each element's outermost atom lies at a depth of 0.0 Å for B and 0.2 Å for Co", "note": "The lattice lengths are the unstrained crystal's, and the bare levels the strained film's.", "bare_work_function_eV": 5.39}, "fit": "1 cell of CoB(210) on 2 of ZrTe(10-10), with [001] along [1-210], in 29.3 Å² and 64 atoms; the film is strained by −2.4% and −2.4% in the plane and +2.0% along its normal", "values": {"work_of_separation_J_per_m2": 1.1, "shortest_distance_across_A": 2.49, "contact_potential_eV": 0.74}, "standard_errors": {}, "definitions": {"work_of_separation_J_per_m2": "The energy to part the interface into two relaxed slabs, with the film still strained.", "shortest_distance_across_A": "The shortest distance between an atom of the substrate and one of the film.", "contact_potential_eV": "The film's work function less the substrate's, on the bare faces that join."}, "search": ["the learned potential PET-MAD, with D3's dispersion, relaxed 32 placings, and has a work of separation of 1.25 J/m² for this one", "ZrTe ends, before relaxing and in one cell of its face, in Te, Zr at 1.1 Å", "CoB ends, before relaxing and in one cell of its face, in Co₂B₂, Co₂B₂ at 0.6 Å, Co₂B₂ at 2.0 Å, Co₂B₂ at 2.6 Å"], "other_endings": [], "bonding": "shortest distance across 2.49 Å (Co–Te, the film's atom first); contacts within 1.17 times their covalent radii and 0.7 Å of both atoms' shortest: Co–Te 6.8 per nm² at 2.49 Å", "structure": {"cell_A": [[3.785, 0.0, 0.0], [0.0, 7.747, 0.0], [0.0, 0.0, 38.4]], "symbols": "Zr Te Zr Te Zr Te Zr Te Zr Te Zr Te Zr Te Zr Te B B Co Co Co Co B B B B Co Co Co Co B B B B Co Co Co Co B B B B Co Co Co Co B B B B Co Co Co Co B B B B Co Co Co Co B B", "substrate_atoms": 16, "positions_from_the_learned_potential_A": [[1.88, 0.0, 7.38], [3.78, 1.94, 8.13], [3.78, 7.75, 10.34], [1.89, 1.94, 11.45], [1.89, 0.0, 13.63], [0.0, 1.94, 14.72], [3.78, 0.0, 16.87], [1.92, 1.94, 18.07], [1.88, 3.87, 7.38], [3.78, 5.81, 8.13], [3.78, 3.87, 10.34], [1.89, 5.81, 11.45], [1.89, 3.87, 13.63], [3.78, 5.81, 14.72], [3.78, 3.88, 16.87], [1.86, 5.82, 18.07], [0.43, 5.04, 31.02], [3.35, 1.17, 31.02], [3.34, 3.18, 30.79], [0.44, 7.05, 30.8], [2.35, 5.47, 30.45], [1.43, 1.6, 30.45], [1.43, 3.66, 30.51], [2.34, 7.54, 30.5], [0.47, 2.8, 29.08], [3.3, 6.68, 29.09], [3.31, 0.96, 28.92], [0.47, 4.83, 28.92], [2.35, 3.27, 28.47], [1.42, 7.14, 28.48], [1.42, 1.44, 28.37], [2.36, 5.32, 28.37], [0.47, 0.55, 27.09], [3.31, 4.43, 27.09], [3.3, 6.48, 26.95], [0.47, 2.61, 26.94], [2.36, 1.02, 26.52], [1.42, 4.9, 26.52], [1.42, 6.96, 26.36], [2.36, 3.08, 26.36], [0.46, 6.03, 25.11], [3.32, 2.16, 25.11], [3.31, 4.21, 24.95], [0.46, 0.34, 24.95], [2.37, 6.5, 24.52], [1.41, 2.63, 24.52], [1.41, 4.69, 24.38], [2.36, 0.82, 24.38], [0.47, 3.8, 23.12], [3.3, 7.67, 23.11], [3.3, 1.98, 22.96], [0.48, 5.85, 22.96], [2.37, 4.28, 22.56], [1.41, 0.41, 22.56], [1.41, 2.44, 22.38], [2.36, 6.32, 22.38], [0.44, 1.57, 21.04], [3.33, 5.45, 21.04], [3.31, 7.52, 21.03], [0.47, 3.64, 21.03], [2.33, 2.04, 20.55], [1.45, 5.92, 20.55], [1.43, 0.19, 20.51], [2.35, 4.07, 20.51]], "relaxed_positions_A": [[1.88, 0.0, 7.38], [3.78, 1.94, 8.13], [3.78, 7.75, 10.34], [1.89, 1.94, 11.45], [1.89, -0.0, 13.65], [0.0, 1.94, 14.72], [3.78, 0.0, 16.87], [1.92, 1.94, 18.03], [1.88, 3.87, 7.38], [3.78, 5.81, 8.13], [3.78, 3.87, 10.34], [1.89, 5.81, 11.45], [1.89, 3.87, 13.65], [3.78, 5.81, 14.72], [3.79, 3.87, 16.87], [1.86, 5.81, 18.03], [0.43, 5.08, 31.0], [3.35, 1.21, 31.0], [3.34, 3.22, 30.77], [0.44, 7.09, 30.77], [2.35, 5.51, 30.43], [1.43, 1.64, 30.43], [1.43, 3.7, 30.48], [2.34, 7.57, 30.48], [0.48, 2.84, 29.06], [3.3, 6.71, 29.06], [3.31, 1.0, 28.9], [0.47, 4.87, 28.9], [2.35, 3.3, 28.45], [1.42, 7.18, 28.45], [1.42, 1.48, 28.35], [2.36, 5.35, 28.35], [0.47, 0.59, 27.07], [3.31, 4.46, 27.07], [3.3, 6.52, 26.92], [0.47, 2.64, 26.92], [2.36, 1.06, 26.5], [1.42, 4.94, 26.5], [1.42, 6.99, 26.34], [2.36, 3.12, 26.34], [0.46, 6.07, 25.09], [3.32, 2.2, 25.09], [3.31, 4.25, 24.93], [0.47, 0.38, 24.93], [2.36, 6.53, 24.5], [1.42, 2.66, 24.5], [1.41, 4.72, 24.35], [2.37, 0.85, 24.35], [0.46, 3.81, 23.09], [3.32, 7.68, 23.09], [3.31, 2.0, 22.91], [0.47, 5.87, 22.91], [2.35, 4.29, 22.52], [1.43, 0.42, 22.52], [1.41, 2.45, 22.34], [2.37, 6.33, 22.34], [0.45, 1.55, 21.0], [3.33, 5.42, 21.0], [3.32, 7.49, 20.98], [0.46, 3.61, 20.98], [2.33, 1.99, 20.48], [1.44, 5.86, 20.48], [1.43, 0.15, 20.48], [2.35, 4.03, 20.48]], "largest_force_eV_per_A": 0.03}, "run_times": ["structure search with the learned potential PET-MAD and D3 (64 atoms): 108 s on 16 vCPUs (AMD EPYC).", "r²SCAN+rVV10 relaxation of a slab in our DFT code, 3 runs (16 to 64 atoms): 29 to 113 s each on 16 vCPUs (AMD EPYC, Intel Xeon).", "r²SCAN+rVV10 single point of a slab in our DFT code, 3 runs (16 to 64 atoms): 18 to 109 s each on 16 vCPUs (AMD EPYC, Intel Xeon)."]}